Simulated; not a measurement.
{"formula": "LiHfCoSn", "space_group": "F-43m", "property": "Mössbauer parameters", "of": {"nucleus": "119Sn"}, "method": {"name": "r²SCAN", "program": "dft", "known_error": "In our tests its isomer shifts missed 27 measured ones by 0.12 mm/s on average, and its splittings were typically a quarter off, and too large for tin(II)."}, "notes": ["The parameters are for atoms at rest. Velocities are for the γ ray of 23.87 keV.", "The isomer shift is against CaSnO₃ or SnO₂, from the density at the nucleus by a straight line that is fitted to the measured shifts of 27 sites. How well it ranks similar crystals hasn't been tested.", "The values leave out spin–orbit coupling.", "The remaining notes are on the crystal's structure and ground state.", "r²SCAN puts the magnetic metals Cr, Fe and Co too low in energy beside many of their compounds, so one that has been made can seem unstable, most of all where that element is among its competing phases.", "In an intermetallic compound, boride, carbide or silicide of a transition metal, the gap in r²SCAN can be too wide as well as too narrow."], "values": {"sites": {"Sn": {"isomer_shift_mm_per_s": 1.3, "quadrupole_splitting_mm_per_s": 0}}}, "structure": {"cell": {"a": 6.223}, "sites": [["Li", "4a", 0, 0, 0], ["Hf", "4c", 0.25, 0.25, 0.25], ["Co", "4b", 0.5, 0.5, 0.5], ["Sn", "4d", 0.75, 0.75, 0.75]], "relaxed_in": "r²SCAN", "starting_structure": "a calculated one from the Open Quantum Materials Database"}, "ground_state": {"method": "r²SCAN", "program": "dft", "energy_above_hull_meV_per_atom": 16, "magnetic_order": "none"}, "notes_on_the_results": {"notes": ["By Löwdin's projections, Sn's valence shell holds 1.25 s and 3.39 p electrons. These counts move charge from anions to cations, so they compare only between sites with like neighbours, and to about 0.03 electron. In a few test crystals an s electron was worth about +3.6 mm/s of shift, and a p electron −0.4."]}, "run_times": {"this_property": ["r²SCAN single point with electric field gradients (4 atoms, 9×9×9 k-mesh): 7 s on 4 vCPUs (Intel Xeon).", "r²SCAN single point (4 atoms, 9×9×9 k-mesh): 6 s on 4 vCPUs (Intel Xeon).", "Together these used 52 vCPU-seconds."]}}